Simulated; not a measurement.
{"formula": "Mg2Hf3Zr2", "space_group": "Cmmm", "property": "electric field gradients and quadrupole couplings", "method": {"name": "r²SCAN", "program": "dft", "known_error": "In our tests on 74 crystals, 83 quadrupole couplings of various elements lay typically 10% from the measured ones, and within 25% four times in five, though small ones can be far off."}, "notes": ["The gradients are for atoms at rest. Vzz is the tensor's principal value of largest size. A coupling is the size of eQVzz/h, for the isotope's tabulated quadrupole moment Q (Stone, IAEA, INDC(NDS)-0833, 2021). A site's number counts its element's sites in the structure's order.", "Spin–orbit coupling is left out, which can move the gradients at and beside Hf. In our tests it moved some heavy elements' by next to nothing, and Bi's in Bi₂Se₃ by over half."], "caution": "Some of these results are doubtful; see the notes after them.", "structure": {"cell": {"a": 3.14, "b": 33.334, "c": 3.118}, "sites": [["Mg", "4i", 0, 0.2087, 0], ["Hf", "2c", 0.5, 0, 0.5], ["Hf", "4i", 0, 0.0679, 0], ["Zr", "4j", 0, 0.3654, 0.5]], "relaxed_in": "r²SCAN", "starting_structure": "a calculated one from the Alexandria database"}, "values": {"sites": {"Mg": {"Vzz_1e21_V_per_m2": -0.87, "asymmetry": 0.99, "isotope": "25Mg", "quadrupole_coupling_size_MHz": 4.18, "highest_NQR_line_MHz": 1.11}, "Hf1": {"Vzz_1e21_V_per_m2": -0.93, "asymmetry": 0.95, "isotope": "177Hf", "quadrupole_coupling_size_MHz": 75.8, "highest_NQR_line_MHz": 14.7}, "Hf2": {"Vzz_1e21_V_per_m2": 3.76, "asymmetry": 0.62, "isotope": "177Hf", "quadrupole_coupling_size_MHz": 306, "highest_NQR_line_MHz": 63.0}, "Zr": {"Vzz_1e21_V_per_m2": 1.49, "asymmetry": 0.32, "isotope": "91Zr", "quadrupole_coupling_size_MHz": 6.35, "highest_NQR_line_MHz": 1.87}}}, "ground_state": {"method": "r²SCAN", "program": "dft", "energy_above_hull_meV_per_atom": 75, "magnetic_order": "none"}, "notes_on_the_results": {"notes": ["At Hf1, Hf2 and Zr, a coarser mesh of k-points may change the gradient by up to a quarter, or by 0.04 × 10²¹ V/m² where it is small.", "Where the asymmetry is near 1, Vzz's sign and axis say little."]}, "run_times": {"this_property": ["r²SCAN single point with electric field gradients, 2 runs (7 atoms): 22 s (1,120 k-points) and 28 s (2,560 k-points) on 16 vCPUs (Intel Xeon)."]}}